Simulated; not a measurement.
{"formula": "Zr11Pt4Zn9", "space_group": "Cmmm", "property": "magnetic ground state among collinear orders", "method": {"name": "r²SCAN", "program": "dft", "known_error": "On metals with no moment on V to Ni or in an f shell in our tests, it told rightly whether a magnet has a net moment or is an antiferromagnet in 4 of 7, gave moments to 7 of 18 that have no magnetic order, and made weak magnets' moments several times too large. Its competing phases and elements may have used any of our builds. Put on one zero, their energies agreed within 0.13 meV per atom in nine of ten, but about one magnetic run in fifty ended in another state."}, "notes": ["The moments are spins alone, and a site's is that within a sphere whose radius is about 0.4 of its atom's shortest bond.", "A label such as Zr1 counts that element's sites, in the structure's order.", "The values with spin–orbit coupling rest on a further run, with no atom moved and the spins started along c. All the others leave it out."], "caution": "Some of these results are doubtful; see the notes after them.", "structure": {"cell": {"a": 13.168, "b": 20.127, "c": 3.372}, "sites": [["Zr", "2a", 0, 0, 0], ["Zr", "4g", 0.2843, 0, 0], ["Zr", "4i", 0, 0.1675, 0], ["Zr", "4i", 0, 0.3625, 0], ["Zr", "8p", 0.2315, 0.1738, 0], ["Pt", "8q", 0.1555, 0.4001, 0.5], ["Zn", "2c", 0.5, 0, 0.5], ["Zn", "8q", 0.1056, 0.2635, 0.5], ["Zn", "8q", 0.1334, 0.0737, 0.5]], "relaxed_in": "r²SCAN", "starting_structure": "a calculated one from the Alexandria database"}, "values": {"magnetic_order": "ferromagnetic", "kind_of_order_is_decided_in_this_method": false, "net_moment_μB_per_formula_unit": 1.12, "magnetisation_T": 0.029, "site_moments_μB": {"Zr1": 0.04, "Zr3": 0.24, "Zr5": 0.06}, "spin_polarisation_at_fermi_level_percent": -14, "with_spin_orbit": {"sizes_of_spin_moments_μB": {"Zr": {"from": 0.0, "to": 0.25}}, "net_spin_moment_μB_per_formula_unit": 1.26}, "without_it_on_the_same_k_points": {"sizes_of_spin_moments_μB": {"Zr": {"from": 0.0, "to": 0.25}}, "net_spin_moment_μB_per_formula_unit": 1.25}, "list_of_orders": [{"order": "spins opposed in none of the Zr3–Zr3 pairs at 3.37 Å, none at 6.74 Å and all at 7.37 Å", "energy_meV_per_magnetic_atom": -0.1}, {"order": "parallel spins", "energy_meV_per_magnetic_atom": 0}, {"order": "spins opposed in none of the Zr3–Zr3 pairs at 3.37 Å, none at 6.74 Å and half at 7.37 Å", "energy_meV_per_magnetic_atom": 0.4}, {"order": "spins opposed in none of the Zr3–Zr3 pairs at 3.37 Å, 1/3 at 6.74 Å and none at 7.37 Å", "energy_meV_per_magnetic_atom": 1.0}, {"order": "spins opposed in all of the Zr3–Zr3 pairs at 3.37 Å, none at 6.74 Å and all at 7.37 Å", "energy_meV_per_magnetic_atom": 11.2}]}, "ground_state": {"method": "r²SCAN", "program": "dft", "energy_above_hull_meV_per_atom": 56}, "notes_on_the_results": {"notes": ["By their coarse meshes of k-points, the list's energies can be several meV off.", "The polarisation is averaged over about 0.1 eV, and is negative since it favours the minority spin.", "The magnetic order is undecided, since the lowest states are too close to rank with confidence. One of them has opposed spins and no net moment, and the values are for another. DFT often gives a metal weak moments that the real one lacks, so this one's may not be real.", "This is the lowest state found from 15 collinear starts. The list's distances and energies, per magnetic atom, are from rougher runs with fewer k-points, on the structure relaxed from parallel spins. With the full k-points, and relaxed only where that promised a gain, the best other state lies 0.6 meV per magnetic atom higher. The list leaves out further states, from +2.4 up. The atoms that count as magnetic here are 2/11 of the Zr."]}}